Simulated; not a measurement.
{"step": "AlFI2* → AlI2* + F*", "face": "IrAl(110)", "about": "Part of a network of reactions for the thermal atomic layer deposition of IrAl on itself. The slab was cut from the crystal at rev-vdW-DF2's lattice (a = 3.006 Å), and is 6.5 Å thick, with its lowest 50% of atoms held and Al and Ir outermost. In rev-vdW-DF2 it had the lowest surface energy, by only 1 to 3%, of 8 endings of 5 low-index faces that aren't polar, each in its smallest cell, at chemical potentials midway between those of the film's equilibria with its two neighbouring solids. In rev-vdW-DF2's tests of this slab with Cl, CO and an adatom, a finer k-mesh than the energies' moved an energy of adsorption by up to 0.04 eV (2.2%), a wider cell (where the site was the same) by 0.02 eV (1.0%), and more held layers by 0.08 eV (4.1%), where the percentages are of those energies' mean size.", "method": "Plane-wave PAW DFT in our DFT code. rev-vdW-DF2 made the structures and vibrations, from starts that learned potentials proposed, and r²SCAN+rVV10, optB88-vdW and RPBE are single points on those structures. optB88-vdW is close kin to rev-vdW-DF2, so their agreement shows little, and RPBE has no dispersion, so it binds large fragments too weakly. A star marks what is adsorbed. Each fragment is alone in its cell on a clean face, where a film that grows is crowded and rough. Energies are electronic, with no zero-point energy unless they say so. The slab is Al32Ir32, with its lowest 32 atoms held, in a cell of 1.02 nm² by 25 Å, with a dipole correction. Its k-mesh is 2×2 shifted for structures and 3×3 for energies, which are extrapolated from a Gaussian smearing of 0.2 eV. Each energy had a search for lower electronic states. rev-vdW-DF2's also tested for a magnet, and the other methods have spin only where it found one. Wavenumbers are with the slab held still, so by the reduced mass the stretch of a bond to one of its atoms is too low, by up to about half where that atom is much the lighter. Reactants and products are each at their lowest found, and apart, from runs that aren't among those timed here. Free molecules and solids were relaxed in rev-vdW-DF2 too, in cells and meshes of their own, and each method has one cutoff for them and the slab. Atoms count as bonded within 1.22 times the sum of their covalent radii plus 0.1 Å, and hollows of different stacking aren't told apart.", "search": "The learned potential PET-MAD began 18 scans and 40 guesses with the bonds half made, and refined the lowest, which it also tried at 24 other places. Another learned potential climbed from 32 copies of the lowest tops. DFT tried 2 of the lowest paths, and a lower one may exist. Moves between sites and conformers are taken to be faster than the step. One calculator jumped between all these structures, which is the likely cause of any warning on its trajectory's energy.", "known_errors": ["Against 15 barriers of small molecules on Ru, Rh, Ir and NiAl, derived from measurements (three are those of functionals that match molecular beams, one of them RPBE), the mean absolute error was 0.41 eV (46% of the mean size) in rev-vdW-DF2, 0.50 (55%) in r²SCAN+rVV10, 0.35 (39%) in optB88-vdW and 0.16 (18%) in RPBE. On average rev-vdW-DF2 put the 7 from the gas 0.56 eV (77%) too low, the 5 splittings on the surface 0.29 eV (31%) too low and the 3 recombinations 0.28 eV (22%) too high. In rev-vdW-DF2, 29 differences between them of over 0.2 eV (0.87 on average) were 58% off, and 86% had the right sign. So rev-vdW-DF2 missed our pass mark (0.2 eV and 25%, with differences under 50% off and 85% right in sign). RPBE met it. Trends between faces are barely tested. No measured case had a halogen, a precursor or a large ligand, or was on Mo or a silicide.", "In all 26 whole reactions that were checked against tabulated enthalpies (of metal halides, carbonyls and RuO₄), all four methods put the way from the gaseous precursor to the film too far uphill, by a mean 1.6 to 1.9 eV a molecule (47% to 57% of the mean size). Their spread doesn't show this error, and how it's shared among the steps is unknown.", "A random 162 steps were searched again on PET-MAD alone, about three times as hard and from another seed. In rev-vdW-DF2 its top was over 0.1 eV lower (about 14% of a typical barrier) in 24, and that much higher in 11. Only 10 of the lower ones were converged saddles that lead to the products, and those were at most 0.5 eV lower.", "As a test of the program alone, VASP made r²SCAN+rVV10 single points on the same structures for 1099 steps of smaller fragments without spin. Its barriers differed from our DFT code's by a mean 0.004 eV (0.6% of their mean size), and by at most 0.03."], "outcome": "The top is a saddle that was converged on DFT's forces, with a negative curvature along its mode. DFT relaxations from its two sides gave the structures before and after it. Those could stop at 0.05 eV/Å, so either may be a shelf and no true minimum.", "top_above_the_reactants_eV": {"rev-vdW-DF2": 1.51, "r²SCAN+rVV10": 1.64, "optB88-vdW": 1.41, "RPBE": 1.31, "range": "0.33 eV, 22% of their mean size (0.23 eV without RPBE)"}, "top_above_the_free_molecule_eV": {"rev-vdW-DF2": -1.67, "r²SCAN+rVV10": -1.88, "optB88-vdW": -1.68, "RPBE": -0.7, "range": "1.18 eV, 80% of their mean size (0.21 eV without RPBE)", "signs": "agree"}, "reaction_energy_eV": {"rev-vdW-DF2": 1.37, "r²SCAN+rVV10": 1.55, "optB88-vdW": 1.27, "RPBE": 1.12, "range": "0.43 eV, 32% of their mean size (0.28 eV without RPBE)", "signs": "agree"}, "rates": {"about": "By transition-state theory, at kT/h over the highest in free energy of the top and the two sides, with no tunnelling, diffusion or count of equivalent paths. Where two fragments meet, a constant is per site, and is to be multiplied by both coverages. The adsorbate's atoms vibrate harmonically on a rigid slab, with imaginary modes and those under 50 cm⁻¹ raised to that, which understates the entropy of what is loosely bound.", "°C": [200, 300, 400], "forward": {"rev-vdW-DF2_zero_point_change_to_the_top_eV": -0.01, "rev-vdW-DF2_prefactor_over_the_top_at_300_°C_per_s": "2.6e+12", "log10_rate_constant_per_s": {"rev-vdW-DF2": [-3.5, -0.7, 1.2], "r²SCAN+rVV10": [-5.0, -1.9, 0.2], "optB88-vdW": [-2.5, 0.1, 1.9], "RPBE": [-1.4, 1.0, 2.7], "range": [3.6, 2.9, 2.5], "range_without_RPBE": [2.5, 2.0, 1.7]}}, "backward": {"rev-vdW-DF2_zero_point_change_to_the_top_eV": 0.0, "rev-vdW-DF2_prefactor_over_the_top_at_300_°C_per_s": "1.4e+12", "log10_rate_constant_per_s": {"rev-vdW-DF2": [10.7, 11.0, 11.2], "r²SCAN+rVV10": [11.2, 11.4, 11.5], "optB88-vdW": [10.6, 10.8, 11.0], "RPBE": [10.2, 10.5, 10.8], "range": [1.0, 0.9, 0.7], "range_without_RPBE": [0.6, 0.6, 0.5]}}, "from_the_gas": {"about": "Of an ideal gas that is trapped at every collision, and then either leaves or takes this step, on 15 sites a nm².", "collisions_per_site_and_s_at_10_Pa": [4700.0, 4200.0, 3900.0], "log10_chance_per_collision": {"rev-vdW-DF2": [0.0, 0.0, 0.0], "r²SCAN+rVV10": [0.0, 0.0, 0.0], "optB88-vdW": [0.0, 0.0, 0.0], "RPBE": [0.0, -0.1, -0.3], "range": [0.0, 0.1, 0.3], "range_without_RPBE": [0.0, 0.0, 0.0]}}}, "in_rev-vdW-DF2": {"apart": {"AlFI2*": "Al to 1 Al and 1 Ir; I to 1 Ir; I to 1 Al and 1 Ir", "AlI2*": "Al to 2 Al and 1 Ir; I to 1 Ir", "F*": "F to 1 Al"}, "along_the_path": {"before": {"eV_against_the_top_on_the_structures_mesh": -0.99, "parting_Al1–F2_Å": 1.81, "bonded": "Al to 1 Al and 1 Ir; F to 1 Al; I to 1 Ir"}, "top": {"eV_against_the_top_on_the_structures_mesh": 0.0, "parting_Al1–F2_Å": 3.42, "bonded": "Al to 2 Al and 2 Ir; F to 1 Al; I to 1 Al and 1 Ir"}, "after": {"eV_against_the_top_on_the_structures_mesh": -0.41, "parting_Al1–F2_Å": 3.42, "bonded": "Al to 2 Al and 2 Ir; F to 1 Al; I to 1 Al and 2 Ir"}}, "at_the_top": {"bonds_to_the_slab_Å": {"Al1–Ir(s)": [2.37, 2.98], "Al1–Al(s)": [3.01, 3.15], "F2–Al(s)": [1.7], "I4–Ir(s)": [2.8], "I4–Al(s)": [3.0]}, "own_bonds_Å": {"Al1–I3": 2.48, "Al1–I4": 2.83}, "bader_charge_e": -0.12, "bader_charges_e": {"Al1": 1.82, "F2": -0.89, "I3": -0.64, "I4": -0.41}, "work_function_eV": {"clean": 5.22, "with_it": 5.42}, "d_band_centre_of_the_bonded_atoms_when_clean_eV": -1.69, "largest_move_of_a_slab_atom_Å": 0.49, "wavenumbers_cm-1": "15i 15 31 46 85 90 108 113 134 198 437 557", "structure_Å": "Al1 0.00 0.00 2.01; F2 0.28 -3.41 2.17; I3 0.29 -0.72 4.36; I4 0.75 2.69 2.45; Al(s) -1.57 1.72 -0.12; Al(s) 2.01 -0.79 -0.09; Ir(s) -0.63 -0.73 -0.16; Ir(s) 1.19 1.71 -0.13; Al(s) 0.23 -3.19 0.49; Al(s) 0.21 4.22 -0.08"}}, "notes": ["Past the top further bonds part, to give AlI* + F* + I*, so the path doesn't end at the equation's products, and any backward rate follows only from detailed balance.", "No barrier was sought between the gas and its adsorbed state."], "run_times": ["a search for a fragment's poses with the learned potential PET-MAD (68 atoms): 294 s on 16 vCPUs (AMD EPYC).", "a search for a step's saddles with the learned potential PET-MAD (68 atoms): 1,039 s on 16 vCPUs (AMD EPYC).", "rev-vdW-DF2 search for a saddle and its ends in our DFT code, with the learned potential PET-MAD choosing the steps, 2 runs (68 atoms): 202 to 2,066 s each on 16 vCPUs (Intel Xeon).", "rev-vdW-DF2 relaxation of a slab in our DFT code (64 atoms): 18 s on 16 vCPUs (AMD EPYC).", "rev-vdW-DF2 single point on a slab in our DFT code, with a search for lower electronic states, 3 runs (64 to 68 atoms): 13 to 224 s each on 16 vCPUs (AMD EPYC).", "r²SCAN+rVV10 single point on a slab in our DFT code, with a search for lower electronic states, 2 runs (64 to 68 atoms): 79 to 133 s each on 16 vCPUs (AMD EPYC).", "optB88-vdW single point on a slab in our DFT code, with a search for lower electronic states, 2 runs (64 to 68 atoms): 30 to 32 s each on 16 vCPUs (AMD EPYC).", "RPBE single point on a slab in our DFT code, with a search for lower electronic states, 2 runs (64 to 68 atoms): 19 to 25 s each on 16 vCPUs (AMD EPYC).", "searches for saddles and their ends with a learned potential, and not DFT (68 atoms): 20 s on one shared H100.", "rev-vdW-DF2 force constants of an adsorbate by finite differences in our DFT code (68 atoms): 206 s on 16 vCPUs (AMD EPYC)."]}